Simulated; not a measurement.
{"formula": "Ba4PtO", "space_group": "C2/c", "property": "Bader charges", "method": {"name": "r²SCAN+rVV10, with Bader's analysis of the density", "program": "our DFT code", "known_error": "In our tests on over 100 crystals, our DFT code's and VASP's mean charges of an element differed by 0.01 e in the median, and by about 0.3 e at most, in perchlorates, where our DFT code's match a calculation with all the electrons."}, "notes": ["Sites are numbered by element in the order of the structure's list, and are given only where an element's atoms differ by 0.05 e or more.", "A Bader charge is not an oxidation state: in a salt it's usually smaller, and in an alloy it also counts how the atoms share the space.", "Our own script averages the atoms' charges, and gives any maximum of the density on a bond between two like atoms of a non-metal or metalloid to those atoms.", "The values leave out spin–orbit coupling."], "caution": "Some of these results are doubtful; see the notes after them.", "structure": {"cell": {"a": 8.919, "b": 20.008, "c": 7.036, "beta": 128.65}, "sites": [["Ba", "8f", 0.1913, 0.1939, 0.1799], ["Ba", "8f", 0.2465, 0.4218, 0.2273], ["Pt", "4e", 0, 0.3141, 0.25], ["O", "4e", 0, 0.8608, 0.25]], "relaxed_in": "r²SCAN+rVV10", "starting_structure": "a calculated one from the Alexandria database"}, "values": {"mean_charges_e": null}, "ground_state": {"method": "r²SCAN+rVV10", "program": "our DFT code", "energy_above_hull_meV_per_atom": 115, "magnetic_order": "none"}, "notes_on_the_results": {"notes": ["A run for this analysis departs from the ground state's: a moment differs by 0.18 μB. So one of the two isn't converged, or they are in different states. For that reason its figures, which follow, don't count as the crystal's values.", "Bader charges, in e, as each element's mean: Ba +0.83, Pt −1.85 and O −1.49.", "Where an element's atoms differ, their charges by site are: Ba1 +0.89 and Ba2 +0.78.", "The atoms' regions have mean volumes, in Å³, of: Ba 45.0, Pt 45.1 and O 20.0.", "The remaining notes are on the crystal's structure and ground state.", "Another structure of this formula, one from Alexandria in space group Cmcm, lies 15 meV per atom below the crystal.", "No moments are counted, by the atomic spheres and the net moment, but the run that gives the ground state's energy is spin-polarised, which the real crystal may not be. Its spin density's absolute value adds up to 0.22 μB per atom. Other results here may be for a state without spin."]}, "run_times": {"this_property": ["Our DFT code, r²SCAN+rVV10 single point with Bader charges (12 atoms, 189 k-points, spin-polarised): 5.0 min on 16 vCPUs (Intel Xeon)."]}}